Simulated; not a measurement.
{"formula": "Na2FeSe2", "space_group": "Ibam", "property": "magnetic ground state among collinear orders", "method": {"name": "r²SCAN", "program": "dft", "known_error": "On insulators without a U in our tests, it told rightly whether a magnet has a net moment or is an antiferromagnet in 124 of 135, missed measured ordered moments by 0.4 μB on average, and gave an order to 9 of 22 that really have none. Its competing phases and elements may have used any of our builds. Put on one zero, their energies agreed within 0.13 meV per atom in nine of ten, but about one magnetic run in fifty ended in another state."}, "notes": ["The moments are spins alone, and a site's is that within a sphere whose radius is about 0.4 of its atom's shortest bond.", "r²SCAN puts the magnetic metals Cr, Fe and Co too low in energy beside many of their compounds, so this crystal's energy above the hull may be too high."], "caution": "Some of these results are doubtful; see the notes after them.", "values": {"magnetic_order": "antiferromagnetic", "kind_of_order_is_decided_in_this_method": true, "net_moment_μB_per_formula_unit": 0.0, "site_moments_μB": {"Fe": [3.33, -3.33], "Se": [0.12, -0.12]}, "list_of_orders": [{"order": "the ground state's order (spins opposed in none of the Fe–Fe pairs at 2.89 Å, all at 6.64 Å and half at 6.86 Å)", "energy_meV_per_magnetic_atom": -11.5}, {"order": "spins opposed in none of the Fe–Fe pairs at 2.89 Å, none at 6.64 Å and all at 6.86 Å", "energy_meV_per_magnetic_atom": -8.7}, {"order": "parallel spins", "energy_meV_per_magnetic_atom": 0}, {"order": "spins opposed in half of the Fe–Fe pairs at 2.89 Å, none at 6.64 Å and half at 6.86 Å", "energy_meV_per_magnetic_atom": 225}, {"order": "spins opposed in all of the Fe–Fe pairs at 2.89 Å, all at 6.64 Å and half at 6.86 Å", "energy_meV_per_magnetic_atom": 277}]}, "structure": {"cell": {"a": 6.644, "b": 11.995, "c": 5.776}, "sites": [["Na", "8j", 0.1614, 0.3572, 0], ["Fe", "4a", 0, 0, 0.25], ["Se", "8j", 0.2168, 0.1143, 0]], "relaxed_in": "r²SCAN", "starting_structure": "a calculated one from the Open Quantum Materials Database"}, "ground_state": {"method": "r²SCAN", "program": "dft", "energy_above_hull_meV_per_atom": 1}, "notes_on_the_results": {"notes": ["By their coarse meshes of k-points, the list's energies can be several meV off.", "Spins are parallel out to 5.78 Å, and opposed in all of the Fe–Fe pairs at 6.64 Å and in half at 6.86 Å. The spins form alternating (110) layers, 5.8 Å apart.", "This is the lowest state found from nine collinear starts. The list's distances and energies, per Fe, are from rougher runs with fewer k-points, on the structure relaxed from parallel spins. With the full k-points, and relaxed only where that promised a gain, this state lies 11.4 meV per Fe below parallel spins. Relaxing this order promised next to no gain, so its structure is the one to which the parallel start relaxed. The list leaves out further states, from +227 up.", "Without a U, the gap in r²SCAN of a compound with moments on an open d shell can be several times too narrow."]}}